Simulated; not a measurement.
{"formula": "K5Y2Si4O13F", "space_group": "P2_1/m", "property": "point defect", "of": {"defect": "Ba on K's site", "site": ["K", "2e", 0.2984, 0.25, 0.4949]}, "method": {"name": "HSE06 supercell at one k-point, with the atoms held where r²SCAN left them after a search in PBEsol, and corrected for its size", "program": "VASP 6.6.1, with our DFT code for the band gap and the permittivities, and pydefect 0.10.1 for the correction"}, "notes": ["Only the nearest neighbours are listed, so longer bonds may be left out.", "The remaining notes are on the crystal's structure and ground state.", "The gap in r²SCAN is typically 20 to 30% too narrow, by our tests."], "caution": "Some of these results are doubtful; see the notes after them.", "structure": {"cell": {"a": 7.145, "b": 5.779, "c": 17.972, "beta": 92.45}, "sites": [["K", "2e", 0.0246, 0.25, 0.2502], ["K", "2e", 0.2932, 0.25, 0.6838], ["K", "2e", 0.2984, 0.25, 0.4949], ["K", "2e", 0.6284, 0.25, 0.8049], ["K", "2e", 0.7687, 0.25, 0.0107], ["Y", "2e", 0.0944, 0.25, 0.8691], ["Y", "2e", 0.8303, 0.25, 0.6099], ["Si", "2e", 0.2129, 0.25, 0.0766], ["Si", "2e", 0.4615, 0.25, 0.3261], ["Si", "2e", 0.5836, 0.25, 0.168], ["Si", "2e", 0.8362, 0.25, 0.4166], ["O", "2e", 0.1806, 0.25, 0.9865], ["O", "2e", 0.431, 0.25, 0.2343], ["O", "2e", 0.446, 0.25, 0.0917], ["O", "2e", 0.6891, 0.25, 0.3413], ["O", "2e", 0.7195, 0.25, 0.4921], ["O", "4f", 0.0441, 0.5161, 0.5929], ["O", "4f", 0.1268, 0.0179, 0.1126], ["O", "4f", 0.2931, 0.5173, 0.8283], ["O", "4f", 0.3739, 0.0146, 0.3558], ["F", "2e", 0.9592, 0.25, 0.742]], "relaxed_in": "r²SCAN", "starting_structure": "a calculated one from the Materials Project"}, "values": {"host_band_gap_eV": 6.17, "stable_charges": [1, 0], "further_charges_may_be_stable": true, "transition_levels": [{"charges": "+1/0", "above_valence_band_eV": null, "below_conduction_band_eV": null}]}, "ground_state": {"method": "r²SCAN", "program": "our DFT code", "energy_above_hull_meV_per_atom": 0, "magnetic_order": "none"}, "notes_on_the_results": {"notes": ["Charges from +1 to −1 were calculated, in a supercell of 100 atoms whose images lie 9.2 Å apart. There, at one mean-value k-point, away from Γ, VASP relaxed 13 defect structures with PBEsol, and then, with r²SCAN, the best at each charge that the defect held. A relaxation stops, often at its first step in the second functional, once it is predicted to gain under 4 meV more in the first or 8 meV in the second, and that gain is counted. One that runs out of steps may have up to 50 meV left. The size correction (after Kumagai and Oba) uses a static permittivity of 8.1 to 11.4 by axis. Of three sites it is on the one that is lowest at a charge of +1, by 0.11 and 0.41 eV in PBEsol. Its other charges were started only there, and on another site its levels may differ. Of the five sites that K has, only three were calculated.", "VASP then ran HSE06 on two of the defect's structures and on the perfect cell, with the atoms held. Those are the states that were stable in r²SCAN or might become so, and the hybrid hasn't tested any other charge. The valence-band top is the perfect cell's highest level, moved by r²SCAN's step from its k-point to the true top, and the gap of 6.2 eV is HSE06's by our DFT code.", "As the Fermi level rises through the gap, the defect's charge goes from +1 to 0. (+1/0) isn't settled: at a charge of 0, the study in r²SCAN, with self-interaction taken out, traps its electron, and the hybrid binds it less than that study does, and by under 0.6 eV if at all, on a structure from that study. It isn't known whether the defect can turn negative.", "Counting from the valence-band top, the study from r²SCAN's energies, in the same gap, has (+1/0) at 5.74 eV. That study's energy at a charge of 0 isn't plain r²SCAN's, whose self-interaction tends to spread a carrier. The trapped electron's energy is taken from its orbital, as calculated in the same structure without that carrier. Not all of that study's levels are settled.", "At a charge of +1, it has 11 O at 2.87 to 3.49 Å, 4 Si at 3.34 to 3.54 Å and 1 K at 3.49 Å, where K had 9 O at 2.90 to 3.16 Å, 4 Si at 3.30 to 3.53 Å and 1 K at 3.40 Å.", "With self-interaction taken out, the study in r²SCAN traps an electron 0.44 eV from the conduction-band bottom, at a charge of 0. Methods can differ by half an eV or more on such a carrier, even on one structure.", "At a charge of −1 the extra electrons spread widely from each of the search's usual starting structures that settled in PBEsol, whose conduction band lies too low. So four distorted starting structures were relaxed again at a k-point where that band lies 0.65 eV higher. The lowest structure that kept those electrons localised was relaxed in r²SCAN at the usual k-point, and kept them there too.", "These further numbers aren't settled. A state at a charge of 0 isn't counted, since a carrier is bound less than in r²SCAN with its self-interaction taken out. If it is counted, then by HSE06's own states, at +1 and 0, (+1/0) lies 0.32 eV inside the conduction band.", "No starting structure put a second electron into the first one's distortion, so a state with two may lie lower than any here, which would deepen its level or add one.", "HSE06 often makes so wide a gap too narrow, by a few tenths of an eV or, in the widest, by over 2 eV, so levels may lie further from one edge or both than is given, and one just inside the true gap may be missed."], "on_the_method": {"known_error": "Twenty donors' levels were 0.13 eV from measured ones on average, but the eight deeper than 0.1 eV were 0.3 off and the worst 1.2."}}, "run_times": {"this_property": ["Our DFT code, r²SCAN single point (50 atoms, 12 k-points): 25 s on 4 vCPUs (AMD EPYC).", "Our DFT code, HSE06 single point (50 atoms, 8 k-points): 61 s on 32 vCPUs (AMD EPYC).", "Our DFT code, r²SCAN single point with band energies (50 atoms, 24 k-points, bands at 4 k-points): 12 s on 16 vCPUs (AMD EPYC).", "Our DFT code, r²SCAN DFPT Γ-point phonons, permittivity and Born charges with their ground state (50 atoms, 12 k-points, further k-points of its own for the field's response): 2.6 min on 16 vCPUs (AMD EPYC).", "pydefect, finite-size charge corrections, 20 runs: 2 to 5 s each on 4 vCPUs, summing to 52 s.", "Its runs, timed or not, include those on the perfect crystal, and the semilocal search for the defect's structures."]}}